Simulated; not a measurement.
{"formula": "C4H12O14P2Zn", "space_group": "P-1", "property": "Bader charges", "method": {"name": "r²SCAN+rVV10, with Bader's analysis of the density", "program": "our DFT code", "known_error": "In our tests on over 100 crystals, our DFT code's and VASP's mean charges of an element differed by 0.01 e in the median, and by about 0.3 e at most, in perchlorates, where our DFT code's match a calculation with all the electrons."}, "notes": ["Sites are numbered by element in the order of the structure's list, and are given only where an element's atoms differ by 0.05 e or more.", "A Bader charge is not an oxidation state: in a salt it's usually smaller, and in an alloy it also counts how the atoms share the space.", "Our own script averages the atoms' charges, and gives any maximum of the density on a bond between two like atoms of a non-metal or metalloid to those atoms.", "The remaining notes are on the crystal's structure and ground state.", "The gap in r²SCAN+rVV10 is typically 20 to 30% too narrow, by our tests."], "values": {"mean_charges_e": {"Zn": 1.49, "H": 0.47, "C": 1.1, "P": 3.87, "O": -1.38}, "charges_of_unlike_sites_e": {"H1": 0.11, "H2": 0.1, "H3": 0.64, "H4": 0.67, "H5": 0.66, "H6": 0.66, "C1": 0.5, "C2": 1.7, "O1": -1.38, "O2": -1.54, "O3": -1.52, "O4": -1.25, "O5": -1.23, "O6": -1.25, "O7": -1.47}, "mean_basin_volumes_Å3": {"Zn": 8.6, "H": 2.9, "C": 6.0, "P": 2.9, "O": 16.0}}, "structure": {"cell": {"a": 5.085, "b": 5.202, "c": 11.654, "alpha": 79.33, "beta": 88.55, "gamma": 84.78}, "sites": [["Zn", "1a", 0, 0, 0], ["H", "2i", 0.0227, 0.8682, 0.6904], ["H", "2i", 0.19, 0.2389, 0.4049], ["H", "2i", 0.2052, 0.2365, 0.8012], ["H", "2i", 0.3867, 0.8324, 0.8232], ["H", "2i", 0.4394, 0.1736, 0.8915], ["H", "2i", 0.4493, 0.7228, 0.4641], ["C", "2i", 0.0254, 0.3028, 0.3447], ["C", "2i", 0.2081, 0.6042, 0.5879], ["P", "2i", 0.2645, 0.4423, 0.1459], ["O", "2i", 0.0898, 0.5124, 0.2555], ["O", "2i", 0.1432, 0.2382, 0.0963], ["O", "2i", 0.2924, 0.7077, 0.0709], ["O", "2i", 0.2813, 0.1021, 0.8641], ["O", "2i", 0.2938, 0.792, 0.5092], ["O", "2i", 0.3008, 0.3741, 0.6044], ["O", "2i", 0.4625, 0.669, 0.7959]], "relaxed_in": "r²SCAN+rVV10", "starting_structure": "a measured one from the Crystallography Open Database"}, "ground_state": {"method": "r²SCAN+rVV10", "program": "our DFT code", "energy_above_hull_meV_per_atom": 83, "magnetic_order": "none"}, "notes_on_the_results": {"notes": ["The remaining notes are on the crystal's structure and ground state.", "Its volume ends 5% smaller than in the measured structure from which it began. The calculation leaves out thermal and zero-point expansion."]}, "run_times": {"this_property": ["Our DFT code, r²SCAN+rVV10 single point with Bader charges (33 atoms, 140 k-points): 25 s on 16 vCPUs (AMD EPYC)."]}}